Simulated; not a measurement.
{"formula": "ZrCo2Ga5", "space_group": "I4/mmm", "property": "Bader charges", "method": {"name": "r²SCAN, with Bader's analysis of the density", "program": "our DFT code", "known_error": "In our tests on over 100 crystals, our DFT code's and VASP's mean charges of an element differed by 0.01 e in the median, and by about 0.3 e at most, in perchlorates, where our DFT code's match a calculation with all the electrons."}, "notes": ["Sites are numbered by element in the order of the structure's list, and are given only where an element's atoms differ by 0.05 e or more.", "A Bader charge is not an oxidation state: in a salt it's usually smaller, and in an alloy it also counts how the atoms share the space.", "Our own script averages the atoms' charges, and gives any maximum of the density on a bond between two like atoms of a non-metal or metalloid to those atoms.", "Electrons between the atoms, as in an electride, count as an atom's unless the density has a maximum there.", "The remaining notes are on the crystal's structure and ground state.", "r²SCAN puts the magnetic metals Cr, Fe and Co too low in energy beside many of their compounds, so one that has been made can seem unstable, most of all where that element is among its competing phases."], "caution": "The crystal's structure or ground state is in some doubt; see the notes after the results.", "values": {"mean_charges_e": {"Zr": 1.31, "Co": -0.38, "Ga": -0.11}, "charges_of_unlike_sites_e": {"Ga1": -0.54, "Ga2": 0.0}, "mean_basin_volumes_Å3": {"Zr": 14.8, "Co": 12.3, "Ga": 15.2}}, "structure": {"cell": {"a": 3.952, "c": 14.751}, "sites": [["Zr", "2a", 0, 0, 0], ["Co", "4e", 0, 0, 0.2374], ["Ga", "2b", 0, 0, 0.5], ["Ga", "8g", 0, 0.5, 0.1492]], "relaxed_in": "r²SCAN", "starting_structure": "a calculated one, made by putting other elements into a structure from the Materials Project or the Crystallography Open Database and relaxing it with the learned potential PET-OMat"}, "ground_state": {"method": "r²SCAN", "program": "our DFT code", "energy_above_hull_meV_per_atom": 20, "magnetic_order": "ferromagnetic", "kind_of_order_is_decided_in_this_method": false}, "notes_on_the_results": {"notes": ["The remaining notes are on the crystal's structure and ground state.", "The magnetic order is undecided, since the lowest states are too close to rank with confidence. DFT often gives a metal weak moments that the real one lacks, so this one's may not be real."]}, "run_times": {"this_property": ["Our DFT code, r²SCAN single point with Bader charges (8 atoms, 1,152 k-points, spin-polarised): 29 s on 16 vCPUs (AMD EPYC)."]}}